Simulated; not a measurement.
{"material": "amorphous SiO₂/largely crystalline HfO₂ with an oxide layer of 50% B and 50% Lu", "family": "dipole layers between amorphous silica and largely crystalline hafnia", "design": {"dopant": "B", "codopant": "Lu", "share": 50}, "added_cations_1e14_per_cm2": {"B": 3.63, "Lu": 3.63}, "method": "Learned potentials made this structure. NEP89 quenched the two films, and PET-MAD relaxed them, and then, with every mass set to 25 u, melted the middle of the stack at 5000 K, held it at 3200 K for 4.5 ps, cooled it to 1400 K in 9 ps and then to 100 K, and relaxed it. r²SCAN at 500 eV (PAW, Γ point, dipole correction) then relaxed it for up to 12 steps, towards 0.12 eV/Å. Atoms tagged 0 stayed where the potentials put them, and those tagged 2 moved as one body. The undoped stacks' and crystalline oxides' values were calculated beforehand in the DFT code, with the same PAW files. A threshold shift is the vacuum step of a blank, which is the same stack with a layer of HfO₂, less this stack's.", "check_against_measurements": "This method missed its check: for six elements, differences between mean shifts were 0.32 V off, where 0.25 was allowed and predicting no change gives 0.44. That supports a large change's direction, and not its size. The other quantities are unchecked. No measured shift was compared for B. No measured shift was compared for Lu.", "limits": "There is no silicon channel, gate metal or fixed charge, and the layer was put at the interface by hand. The potentials have no explicit long-range electrostatics. PET-MAD's energies favour large dipoles more than r²SCAN's do, so it probably exaggerates differences between layers. The slab's free faces can set its gap. The melt's height is fixed by an assumed volume for each oxide, which the added thickness mostly repeats.", "note": "This is one small glass. Its step scatters from glass to glass by 0.6 to 1.2 V, depending on the layer, so only the mean of many is a prediction. A state's shares are as the DFT code divides it among the atoms, and another division would give other shares.", "zero_of_the_shifts": "The blank only adds HfO₂ to HfO₂, which should shift nothing, yet its vacuum step lies 0.26 ± 0.05 V from that of the stack with no layer, for an unknown cause. So the zero of these shifts is unsure by about that much, and those from the blank were mostly more negative than the measured ones. This layer's mean shift is negative from the blank and positive from the stack with no layer, so the calculation doesn't show which way it moves a threshold.", "threshold_shift_of_all_cells_V": {"mean": -0.141, "standard_error": 0.079, "cells": 125, "mean_from_the_stack_with_no_layer": 0.133}, "r2SCAN": {"vacuum_step_hafnia_less_silica_eV": -1.769, "slab_gap_eV": 4.107, "highest_filled_state_shares": {"O": 0.93, "Si": 0.04, "Hf": 0.0, "B": 0.0, "Lu": 0.03}, "lowest_empty_state_shares": {"O": 0.43, "Si": 0.0, "Hf": 0.55, "B": 0.0, "Lu": 0.01}, "threshold_shift_V": 1.021, "largest_force_left_eV_per_angstrom": 0.11, "dopants": {"B": {"effective_coordination_number": 2.93, "oxygen_bond_angstrom": 1.375, "share_of_its_oxygens_on_Si": 0.5, "share_of_its_oxygens_on_Hf": 0.42}, "Lu": {"effective_coordination_number": 5.12, "oxygen_bond_angstrom": 2.197, "share_of_its_oxygens_on_Si": 0.5, "share_of_its_oxygens_on_Hf": 0.5}}, "Si_O_Si_bridges": 41, "oxygens_on_one_Si": 14, "O_O_bonds": 0}, "structure_from_the_learned_potentials": {"cell_angstrom": [10.5, 10.5, 29.0], "elements": "O Si Si O Si Si O O O O O O O O Si Si O Si O O Si O Si O O O O O O O O O Si Si Si Si O Si O O O O O O O O O Si Si Si O O Si O Si Si Si O O Si O Si O O O O O O O O Si O O O O Hf O Hf Hf O O Hf O O Hf O O O O O O O O O Hf O O O O Hf Hf O Hf Hf Hf O O Hf O Hf O O Hf Hf Hf O Hf O Hf Hf O Hf O O O O O O O O O O O O Hf O O Hf O O Hf Hf O O O O O O O B B Lu O O Lu O Lu Lu O O O B B O", "tags": "00111101010010011110101010000111100000111001111110000100010111100000100121211221211121122222111212121221122221222221121211111112212111122221121211111111111111111111", "positions_angstrom": [[3.792, 8.636, 7.844], [7.759, 6.128, 6.111], [9.862, 1.261, 9.727], [5.755, 8.288, 13.123], [0.064, 8.763, 9.15], [1.708, 8.184, 11.761], [2.529, 9.743, 5.915], [3.915, 5.293, 9.982], [0.84, 8.974, 7.718], [9.679, 7.405, 9.111], [9.82, 1.981, 8.247], [0.315, 0.647, 6.227], [1.212, 8.617, 10.301], [5.934, 2.507, 5.821], [5.158, 8.145, 8.585], [7.156, 1.702, 11.159], [9.696, 4.813, 14.993], [3.124, 1.527, 9.174], [6.496, 0.379, 10.372], [5.305, 6.587, 8.203], [2.546, 2.014, 14.866], [7.894, 6.068, 7.722], [3.56, 5.636, 11.491], [7.062, 10.428, 5.775], [6.288, 2.728, 10.189], [6.581, 5.103, 5.663], [7.075, 1.338, 7.973], [5.059, 8.904, 5.538], [7.426, 7.683, 5.702], [5.22, 8.275, 10.251], [2.352, 6.694, 11.661], [8.681, 1.78, 10.726], [8.074, 5.545, 11.456], [0.003, 4.905, 6.25], [1.467, 10.311, 7.0], [2.9, 5.617, 6.044], [6.392, 8.9, 7.843], [5.436, 4.038, 6.128], [4.934, 6.309, 12.014], [9.355, 5.765, 12.473], [7.073, 4.483, 12.072], [0.161, 3.307, 6.097], [8.515, 2.015, 5.924], [7.332, 7.03, 11.301], [2.849, 9.232, 12.313], [0.612, 1.672, 10.621], [2.744, 3.008, 9.572], [9.072, 6.021, 14.038], [6.063, 1.439, 9.188], [7.073, 1.446, 6.354], [10.377, 5.223, 7.849], [4.625, 1.343, 8.552], [3.629, 8.592, 6.208], [8.741, 5.105, 10.04], [6.535, 8.962, 6.204], [9.963, 1.967, 6.627], [4.356, 5.309, 8.468], [2.493, 1.271, 13.335], [9.2, 5.596, 5.529], [3.406, 0.232, 12.332], [3.221, 0.927, 10.847], [5.852, 7.6, 11.627], [9.741, 10.133, 9.469], [1.372, 5.433, 5.576], [4.016, 4.548, 5.457], [2.956, 5.472, 7.67], [5.168, 4.098, 7.744], [2.117, 0.875, 8.073], [3.993, 1.978, 15.5], [3.246, 7.139, 5.636], [9.157, 5.873, 8.702], [6.898, 1.628, 12.738], [4.385, 7.357, 23.543], [9.717, 6.793, 17.959], [0.888, 10.171, 23.498], [6.16, 10.139, 19.337], [4.348, 9.399, 19.907], [0.887, 3.551, 22.008], [4.388, 8.803, 22.021], [10.388, 9.674, 14.57], [6.139, 4.966, 21.526], [2.663, 4.61, 19.366], [8.782, 9.405, 17.606], [5.036, 8.702, 15.425], [4.386, 3.55, 22.01], [6.628, 3.526, 17.843], [10.123, 1.234, 18.374], [6.139, 10.216, 21.536], [0.886, 4.917, 23.483], [7.885, 10.171, 23.497], [7.889, 4.918, 23.483], [2.637, 4.965, 21.527], [6.68, 6.227, 17.166], [8.143, 1.876, 16.48], [2.566, 9.771, 19.075], [7.884, 2.113, 23.539], [7.777, 6.134, 19.527], [7.884, 7.358, 23.542], [2.57, 1.127, 18.383], [6.136, 6.213, 23.113], [7.854, 7.63, 18.175], [4.385, 2.111, 23.541], [0.887, 8.805, 22.023], [0.786, 4.312, 16.117], [8.424, 2.374, 18.411], [2.638, 2.436, 21.726], [9.637, 7.69, 21.731], [7.887, 8.804, 22.022], [9.636, 10.217, 21.541], [6.069, 4.879, 19.204], [6.136, 7.69, 21.73], [2.636, 10.217, 21.539], [9.636, 6.212, 23.113], [9.635, 0.97, 23.122], [2.636, 6.213, 23.113], [3.112, 8.168, 17.818], [9.752, 5.191, 19.424], [0.887, 2.113, 23.538], [9.564, 10.114, 19.386], [6.136, 0.966, 23.12], [4.889, 0.368, 12.858], [1.139, 7.442, 17.594], [1.365, 6.174, 19.143], [5.64, 0.875, 17.939], [0.828, 3.835, 19.923], [1.545, 1.498, 16.188], [7.865, 0.87, 19.598], [9.636, 2.438, 21.728], [4.391, 10.169, 23.495], [7.511, 5.871, 14.425], [4.388, 4.917, 23.483], [0.844, 9.073, 19.908], [4.338, 5.742, 18.386], [0.923, 9.437, 17.465], [4.829, 7.332, 16.924], [9.638, 4.965, 21.526], [6.135, 2.438, 21.727], [7.885, 3.552, 22.009], [2.637, 7.691, 21.731], [4.435, 3.746, 19.917], [5.96, 1.804, 16.188], [2.637, 0.968, 23.121], [7.887, 8.85, 19.891], [0.887, 7.357, 23.542], [2.116, 3.364, 17.598], [6.345, 0.562, 14.734], [9.657, 4.073, 17.627], [0.507, 8.175, 12.811], [1.552, 6.061, 16.228], [6.046, 0.812, 13.459], [10.364, 8.482, 13.986], [7.717, 4.552, 16.157], [6.007, 8.53, 18.038], [3.43, 4.308, 12.378], [2.047, 2.787, 11.507], [8.149, 3.745, 19.893], [5.669, 4.813, 13.577], [10.016, 0.162, 16.337], [9.666, 7.427, 14.587], [6.187, 3.56, 15.17], [1.77, 3.419, 14.605], [5.228, 7.861, 14.375], [2.104, 1.97, 17.46], [4.907, 6.546, 14.762]]}, "structure_after_r2SCAN": {"cell_angstrom": [10.5, 10.5, 29.0], "elements": "O Si Si O Si Si O O O O O O O O Si Si O Si O O Si O Si O O O O O O O O O Si Si Si Si O Si O O O O O O O O O Si Si Si O O Si O Si Si Si O O Si O Si O O O O O O O O Si O O O O Hf O Hf Hf O O Hf O O Hf O O O O O O O O O Hf O O O O Hf Hf O Hf Hf Hf O O Hf O Hf O O Hf Hf Hf O Hf O Hf Hf O Hf O O O O O O O O O O O O Hf O O Hf O O Hf Hf O O O O O O O B B Lu O O Lu O Lu Lu O O O B B O", "tags": "00111101010010011110101010000111100000111001111110000100010111100000100121211221211121122222111212121221122221222221121211111112212111122221121211111111111111111111", "positions_angstrom": [[3.792, 8.636, 7.844], [7.759, 6.128, 6.111], [9.887, 1.224, 9.702], [5.763, 8.264, 13.069], [0.064, 8.743, 9.136], [1.758, 8.05, 11.669], [2.529, 9.743, 5.915], [4.022, 5.152, 9.984], [0.84, 8.974, 7.718], [9.671, 7.393, 9.129], [9.82, 1.981, 8.247], [0.315, 0.647, 6.227], [1.222, 8.593, 10.27], [5.934, 2.507, 5.821], [5.158, 8.145, 8.585], [7.217, 1.508, 11.132], [9.815, 4.8, 14.771], [3.129, 1.484, 9.179], [6.582, 0.229, 10.269], [5.305, 6.587, 8.203], [2.56, 1.805, 14.703], [7.894, 6.068, 7.722], [3.582, 5.543, 11.446], [7.062, 10.428, 5.775], [6.258, 2.566, 10.296], [6.581, 5.103, 5.663], [7.075, 1.338, 7.973], [5.059, 8.904, 5.538], [7.426, 7.683, 5.702], [5.171, 8.285, 10.237], [2.326, 6.54, 11.491], [8.714, 1.746, 10.691], [8.04, 5.534, 11.381], [0.003, 4.905, 6.25], [1.467, 10.311, 7.0], [2.9, 5.617, 6.044], [6.392, 8.9, 7.843], [5.436, 4.038, 6.128], [4.891, 6.312, 11.989], [9.323, 5.83, 12.359], [7.068, 4.457, 12.005], [0.161, 3.307, 6.097], [8.515, 2.015, 5.924], [7.277, 6.996, 11.196], [2.954, 9.036, 12.212], [0.64, 1.596, 10.608], [2.762, 2.947, 9.651], [9.088, 6.03, 13.934], [6.063, 1.363, 9.189], [7.073, 1.446, 6.354], [10.377, 5.223, 7.849], [4.625, 1.343, 8.552], [3.629, 8.592, 6.208], [8.719, 5.054, 9.994], [6.535, 8.962, 6.204], [9.963, 1.967, 6.627], [4.356, 5.309, 8.468], [2.534, 1.042, 13.213], [9.2, 5.596, 5.529], [3.46, 0.054, 12.198], [3.212, 0.751, 10.745], [5.824, 7.582, 11.575], [9.737, 10.104, 9.452], [1.372, 5.433, 5.576], [4.016, 4.548, 5.457], [2.956, 5.472, 7.67], [5.168, 4.098, 7.744], [2.117, 0.875, 8.073], [4.013, 1.868, 15.327], [3.246, 7.139, 5.636], [9.157, 5.873, 8.702], [7.078, 1.301, 12.711], [4.584, 7.088, 23.181], [9.807, 6.596, 17.61], [1.087, 9.902, 23.136], [6.406, 9.89, 18.988], [4.59, 9.129, 19.601], [1.086, 3.282, 21.646], [4.587, 8.534, 21.659], [10.278, 9.723, 14.135], [6.338, 4.697, 21.164], [2.796, 4.383, 19.037], [8.599, 9.303, 17.248], [4.719, 8.624, 15.26], [4.586, 3.281, 21.648], [6.717, 3.263, 17.579], [10.233, 1.042, 18.035], [6.338, 9.947, 21.174], [1.085, 4.648, 23.121], [8.084, 9.901, 23.135], [8.088, 4.648, 23.121], [2.836, 4.696, 21.165], [6.682, 5.897, 17.008], [8.222, 1.718, 16.176], [2.82, 9.641, 18.932], [8.084, 1.844, 23.177], [7.939, 5.91, 19.228], [8.084, 7.088, 23.18], [2.623, 0.935, 18.141], [6.335, 5.944, 22.751], [7.947, 7.367, 17.823], [4.584, 1.842, 23.179], [1.086, 8.535, 21.661], [0.882, 4.228, 15.879], [8.537, 2.133, 18.148], [2.837, 2.167, 21.364], [9.836, 7.421, 21.369], [8.086, 8.535, 21.66], [9.835, 9.948, 21.179], [6.201, 4.692, 18.863], [6.335, 7.421, 21.368], [2.835, 9.948, 21.177], [9.835, 5.942, 22.751], [9.834, 0.7, 22.76], [2.836, 5.943, 22.751], [3.136, 8.099, 17.592], [9.913, 4.988, 19.096], [1.086, 1.844, 23.176], [9.774, 9.817, 18.924], [6.335, 0.696, 22.758], [4.949, 0.29, 12.668], [1.224, 7.33, 17.416], [1.398, 5.926, 18.886], [5.715, 0.684, 17.737], [0.984, 3.566, 19.582], [1.592, 1.218, 15.957], [8.054, 0.612, 19.305], [9.835, 2.169, 21.365], [4.59, 9.9, 23.133], [7.555, 5.786, 14.365], [4.587, 4.647, 23.121], [1.081, 8.772, 19.535], [4.342, 5.596, 18.139], [0.592, 9.206, 17.184], [4.814, 7.148, 16.723], [9.837, 4.696, 21.164], [6.334, 2.168, 21.365], [8.084, 3.283, 21.646], [2.836, 7.422, 21.369], [4.584, 3.522, 19.552], [5.954, 1.658, 16.005], [2.836, 0.698, 22.759], [8.113, 8.561, 19.536], [1.086, 7.088, 23.18], [2.183, 3.148, 17.272], [6.289, 0.3, 14.653], [9.786, 3.872, 17.313], [0.627, 7.955, 12.782], [1.72, 5.94, 16.042], [6.104, 0.575, 13.359], [10.339, 8.447, 13.784], [7.842, 4.295, 15.906], [6.106, 8.286, 17.704], [3.503, 4.241, 12.379], [2.052, 2.674, 11.568], [8.301, 3.524, 19.564], [5.648, 4.727, 13.474], [9.84, 0.066, 15.96], [9.601, 7.472, 14.482], [6.249, 3.37, 14.942], [1.758, 3.19, 14.369], [5.144, 7.824, 14.266], [2.122, 1.75, 17.204], [4.987, 6.466, 14.662]]}, "run_times": ["melt and quench of 2 cells with the learned potential PET-MAD, 64 runs (164 atoms): 3,859 to 5,714 s each on 4 vCPUs (AMD EPYC, Intel Xeon).", "r²SCAN relaxation, 127 runs (164 atoms): 118 to 786 s each on 16 vCPUs (AMD EPYC, Intel Xeon).", "HSE06 single point, 4 runs (164 atoms): 453 to 815 s each on 16 vCPUs (AMD EPYC, Intel Xeon)."]}